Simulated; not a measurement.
{"formula": "NaTl2InCl6", "space_group": "I4/m", "property": "spin–orbit splittings at the band edges", "method": {"name": "r²SCAN with spin–orbit coupling", "program": "dft", "known_error": "In our tests on 11 semiconductors with no atom heavier than tellurium, r²SCAN's split-off energies were typically 5% under the measured ones (in Carrier and Wei, arXiv:cond-mat/0403409), while its gaps are usually too narrow, and its spin splittings have had only one test against measurement (Sakano et al., arXiv:1205.3005)."}, "notes": ["The bands, and so the gap, were made self-consistent with spin–orbit coupling, with no atom moved.", "The crystal has an inversion, which with time reversal keeps every level twofold, so no band's spins are split.", "Coordinates of k are in the reciprocal axes of the conventional cell.", "The remaining notes are on the crystal's structure and ground state.", "Without spin–orbit coupling, the gap in r²SCAN+rVV10 of a halide of Tl or Pb is typically about 10% too narrow."], "values": {"r²SCAN_gap_without_the_coupling_eV": 3.88, "r²SCAN_gap_with_the_coupling_eV": 3.87, "valence_top_at": "near k = (0, 0, 0.83)", "conduction_bottom_at": "Γ", "valence_spin_splitting_meV": 0, "valence_spin_splitting_coefficient_α_eV_Å": 0, "conduction_spin_splitting_meV": 0, "conduction_spin_splitting_coefficient_α_eV_Å": 0}, "structure": {"cell": {"a": 7.118, "c": 10.543}, "sites": [["Na", "2a", 0, 0, 0], ["Tl", "4d", 0, 0.5, 0.25], ["In", "2b", 0, 0, 0.5], ["Cl", "4e", 0, 0, 0.26], ["Cl", "8h", 0.1982, 0.319, 0]], "relaxed_in": "r²SCAN+rVV10", "starting_structure": "a calculated one from the Open Quantum Materials Database"}, "ground_state": {"method": "r²SCAN+rVV10", "program": "dft", "energy_above_hull_meV_per_atom": 5, "magnetic_order": "none"}, "notes_on_the_results": {"notes": ["Without the coupling, neither edge is a threefold level that lies clear of the other bands, so no split-off energy is given.", "The remaining notes are on the crystal's structure and ground state.", "The crystal lies 5 meV per atom above another structure of this formula, one from Alexandria in space group P2_1/c."]}, "run_times": {"this_property": ["r²SCAN single point, 2 runs (10 atoms): 8 s (144 k-points) and 12 s (4×4×4 k-mesh) on 4 vCPUs (Intel Xeon).", "r²SCAN single point with band energies, 3 runs (10 atoms, 4×4×4 k-mesh): from 10 s (bands at 16 k-points) to 20 s (bands at 53 k-points) on 4 vCPUs (Intel Xeon), summing to 46 s.", "r²SCAN+SOC single point with band energies (10 atoms, 4×4×4 k-mesh, with a search for the band edges over many further k-points): 10 s on 16 vCPUs (Intel Xeon).", "Together these used 7.1 vCPU-minutes."]}}